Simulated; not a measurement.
{"material": "amorphous Tm₀.₇La₀.₃O₁.₅ on GaN", "family": "amorphous insulators on GaN and silicon carbide", "design": {"channel": "GaN", "host": "Tm", "guest": "La", "share": 0.3, "nitrogen": 0}, "what": "one cell of amorphous Tm₀.₇La₀.₃O₁.₅", "formula": "La12Tm28O60", "method": "Quenched from the melt with the learned potential PET-MAD, which also gave the vibrations, and relaxed with its cell in r²SCAN (our DFT code). The gap with vibrations is from one snapshot, so its difference from the gap at rest is noisy. A gap is at Γ. It passes over one filled level for every 20 anions, and up to as many empty ones that are spread over fewer than ten atoms. The optical permittivity is from r²SCAN in VASP.", "check_against_measurements": {"summary": "Barriers for holes were compared with 18 photoemission values from three groups, mostly of simple oxides on GaN. A change of insulator within one group's values was 0.63 eV off, against 1.03 eV for predicting no change, but among the metal oxides alone it was hardly better than predicting no change. Barriers for electrons failed the same check (1.6 eV off, no better than no change), and oxynitrides, the interface's own dipole and the other properties are unchecked.", "properties": {"barrier for holes": {"bar": "missed, with an error in a change of 0.63 eV, where 0.5 was allowed and predicting no change gives 1.03", "least_change_taken_as_resolved": "0.65 eV"}}, "failed": {"barrier for electrons": "an error in a change of 1.63 eV, against a bar of 0.50 and 1.60 for predicting no change"}}, "known_limit": "Against 12 measured cases on GaN and SiC, ten of this method's conduction edges were within about 0.8 eV, as often high as low. MgO's was about 3 eV too low, and that of an oxide of Al and Ti 1.5 eV too high. So a change in the barrier for electrons between insulators was no better than predicting none. Where our DFT code holds a lanthanide's 4f shell in the core, it uses pslibrary's PAW files with an added f projector. That projector was set by agreement with VASP, so a repeat in VASP isn't wholly independent.", "caveats": ["The learned potential treated Tm as Lu. DFT has Tm with its 4f shell in the core, so the edges leave out any 4f levels.", "By our own rule, a cell is partly crystallised if its cations' strongest Bragg peak is over half a perfect crystal's. Glassy ones have 0.15 to 0.4 of it, and some lie between.", "The hybrid's gaps of these glasses can miss those of real films by about 2 eV either way. Silica's is 9.9 eV against a measured 8.9 (Afanas'ev and Stesmans, 2000), and MgO's barriers on GaN are 2.3 eV for holes and 0.1 for electrons, against a measured 1.2 and 2.8 (Supardan and colleagues, 2019)."], "quench_ps": 14.4, "partly_crystallised": false, "density_g_cm3": 7.685, "optical_permittivity_zz": 3.82, "gap_ev": {"r2scan": 3.547, "hse06": 4.552, "dielectric_dependent_pbe0": 5.39, "dielectric_dependent_pbe0_with_vibrations": 5.277}, "cations": {"La": {"anions_around": 6.25, "median_bond_angstrom": 2.473}, "Tm": {"anions_around": 5.929, "median_bond_angstrom": 2.23}}, "largest_force_left_ev_angstrom": 0.027, "structure_from_learned_potential": {"lattice_angstrom": [[11.612, 0.0, 0.0], [0.0, 11.612, 0.0], [0.0, 0.0, 11.612]], "sites_fractional": [["Tm", 0.6946, 0.165, 0.4816], ["Tm", 0.1718, 0.9954, 0.3155], ["O", 0.3707, 0.3095, 0.4408], ["La", 0.1089, 0.0384, 0.9752], ["La", 0.2694, 0.44, 0.0931], ["O", 0.2709, 0.8214, 0.7238], ["Tm", 0.9211, 0.7845, 0.8006], ["La", 0.4849, 0.677, 0.2853], ["O", 0.1671, 0.958, 0.1421], ["O", 0.834, 0.664, 0.6766], ["Tm", 0.8688, 0.1535, 0.2536], ["O", 0.1274, 0.5999, 0.4818], ["Tm", 0.6135, 0.9403, 0.7318], ["La", 0.0023, 0.4705, 0.2997], ["O", 0.5812, 0.303, 0.9275], ["O", 0.0447, 0.8366, 0.3144], ["O", 0.2055, 0.4656, 0.2797], ["Tm", 0.7233, 0.4525, 0.3394], ["O", 0.0226, 0.0925, 0.349], ["O", 0.9896, 0.2067, 0.6888], ["Tm", 0.433, 0.1942, 0.9758], ["Tm", 0.5627, 0.4208, 0.0628], ["Tm", 0.4568, 0.9206, 0.476], ["O", 0.6817, 0.0934, 0.6521], ["O", 0.2819, 0.7679, 0.2456], ["O", 0.4531, 0.2978, 0.6831], ["O", 0.9166, 0.4291, 0.8069], ["O", 0.5326, 0.0722, 0.1142], ["Tm", 0.3604, 0.9335, 0.1281], ["O", 0.5015, 0.8241, 0.8185], ["Tm", 0.2031, 0.7457, 0.413], ["O", 0.7814, 0.9253, 0.8148], ["La", 0.4898, 0.7001, 0.9704], ["O", 0.2056, 0.0654, 0.8023], ["La", 0.7207, 0.0445, 0.9884], ["Tm", 0.025, 0.2103, 0.507], ["Tm", 0.2401, 0.4419, 0.4755], ["Tm", 0.1494, 0.2425, 0.7671], ["O", 0.7852, 0.1759, 0.8479], ["Tm", 0.5351, 0.4309, 0.5502], ["O", 0.3726, 0.5225, 0.5861], ["O", 0.8634, 0.6528, 0.9279], ["Tm", 0.1855, 0.9683, 0.6494], ["Tm", 0.7943, 0.5634, 0.0836], ["La", 0.8449, 0.7733, 0.2668], ["Tm", 0.6183, 0.9525, 0.2285], ["O", 0.3732, 0.7514, 0.4784], ["O", 0.5168, 0.102, 0.4691], ["O", 0.3816, 0.0007, 0.6383], ["O", 0.5865, 0.5544, 0.4196], ["O", 0.3114, 0.8211, 0.9769], ["O", 0.1903, 0.1511, 0.5715], ["O", 0.9556, 0.6382, 0.1733], ["O", 0.358, 0.0182, 0.3051], ["O", 0.6185, 0.3194, 0.4139], ["O", 0.7714, 0.9198, 0.1426], ["O", 0.0712, 0.2322, 0.9314], ["Tm", 0.427, 0.7008, 0.6579], ["La", 0.7031, 0.6973, 0.5223], ["O", 0.6434, 0.5566, 0.9673], ["O", 0.8255, 0.8381, 0.4516], ["Tm", 0.2068, 0.7176, 0.8561], ["O", 0.7043, 0.637, 0.2284], ["O", 0.0629, 0.3797, 0.4731], ["O", 0.1646, 0.5918, 0.0016], ["O", 0.5674, 0.8317, 0.5963], ["Tm", 0.8634, 0.0758, 0.7053], ["Tm", 0.9658, 0.9373, 0.477], ["O", 0.3188, 0.0539, 0.9945], ["O", 0.425, 0.3058, 0.1261], ["O", 0.6824, 0.3654, 0.6546], ["O", 0.5105, 0.8228, 0.1333], ["O", 0.7051, 0.4106, 0.163], ["O", 0.8735, 0.1495, 0.0725], ["O", 0.8591, 0.554, 0.4261], ["O", 0.3602, 0.6106, 0.8223], ["O", 0.4343, 0.5522, 0.1106], ["O", 0.1643, 0.9114, 0.4795], ["La", 0.4798, 0.2079, 0.295], ["Tm", 0.004, 0.5412, 0.9203], ["O", 0.8707, 0.3123, 0.3326], ["O", 0.5269, 0.0709, 0.8471], ["O", 0.5803, 0.8375, 0.3624], ["O", 0.1863, 0.4031, 0.6788], ["Tm", 0.9031, 0.286, 0.9435], ["O", 0.5823, 0.5906, 0.6633], ["Tm", 0.3759, 0.1763, 0.5711], ["La", 0.1188, 0.7566, 0.1237], ["Tm", 0.3439, 0.4387, 0.757], ["La", 0.9931, 0.5277, 0.6128], ["O", 0.8704, 0.0967, 0.5163], ["O", 0.06, 0.8379, 0.9274], ["O", 0.0575, 0.6461, 0.7706], ["O", 0.9909, 0.9305, 0.6644], ["La", 0.7284, 0.5229, 0.783], ["O", 0.309, 0.3236, 0.901], ["O", 0.9297, 0.4334, 0.0541], ["Tm", 0.367, 0.9547, 0.837], ["Tm", 0.6193, 0.2329, 0.7628], ["O", 0.7017, 0.1026, 0.3076]]}, "structure_after_r2scan": {"lattice_angstrom": [[11.763, 0.319, -0.157], [0.319, 11.462, 0.001], [-0.157, 0.001, 11.802]], "sites_fractional": [["Tm", 0.6822, 0.1411, 0.4828], ["Tm", 0.1702, 0.9766, 0.3171], ["O", 0.3522, 0.2991, 0.4345], ["La", 0.1071, 0.0374, 0.9691], ["La", 0.2863, 0.4442, 0.1036], ["O", 0.2722, 0.8198, 0.7275], ["Tm", 0.9203, 0.7891, 0.7984], ["La", 0.4721, 0.6754, 0.2861], ["O", 0.1634, 0.9659, 0.1401], ["O", 0.8432, 0.6688, 0.6636], ["Tm", 0.855, 0.1194, 0.2504], ["O", 0.1356, 0.6074, 0.53], ["Tm", 0.612, 0.9408, 0.7367], ["La", 0.0007, 0.4621, 0.2735], ["O", 0.6158, 0.2507, 0.9656], ["O", 0.0591, 0.8138, 0.3046], ["O", 0.2114, 0.5334, 0.3051], ["Tm", 0.7261, 0.425, 0.3411], ["O", 0.012, 0.0702, 0.3514], ["O", 0.9653, 0.2294, 0.6606], ["Tm", 0.4466, 0.1785, 0.9938], ["Tm", 0.5588, 0.4083, 0.0522], ["Tm", 0.4447, 0.9183, 0.4723], ["O", 0.6793, 0.0984, 0.6625], ["O", 0.289, 0.7892, 0.2543], ["O", 0.4557, 0.2937, 0.6863], ["O", 0.9249, 0.442, 0.8249], ["O", 0.5172, 0.0513, 0.1248], ["Tm", 0.3573, 0.9415, 0.1315], ["O", 0.5031, 0.8221, 0.8173], ["Tm", 0.2028, 0.7193, 0.4105], ["O", 0.7835, 0.9316, 0.8159], ["La", 0.4886, 0.7003, 0.9715], ["O", 0.193, 0.0606, 0.7954], ["La", 0.738, 0.0585, 0.9879], ["Tm", 0.0028, 0.2163, 0.482], ["Tm", 0.2383, 0.4462, 0.4793], ["Tm", 0.1223, 0.2337, 0.7416], ["O", 0.8023, 0.1792, 0.8468], ["Tm", 0.5466, 0.4391, 0.5602], ["O", 0.3785, 0.5164, 0.5946], ["O", 0.8446, 0.6638, 0.9201], ["Tm", 0.1839, 0.9625, 0.6414], ["Tm", 0.7743, 0.5777, 0.0794], ["La", 0.8715, 0.7693, 0.2536], ["Tm", 0.6279, 0.9168, 0.2155], ["O", 0.374, 0.743, 0.4786], ["O", 0.5062, 0.0953, 0.4835], ["O", 0.3691, 0.9983, 0.6359], ["O", 0.6025, 0.5529, 0.4149], ["O", 0.307, 0.8249, 0.9749], ["O", 0.1726, 0.1487, 0.5691], ["O", 0.9726, 0.6404, 0.1343], ["O", 0.348, 0.0219, 0.3127], ["O", 0.6209, 0.3101, 0.4345], ["O", 0.7995, 0.954, 0.1606], ["O", 0.0717, 0.2339, 0.9167], ["Tm", 0.4264, 0.7017, 0.6597], ["La", 0.6971, 0.7109, 0.5088], ["O", 0.6373, 0.5411, 0.956], ["O", 0.8277, 0.8345, 0.433], ["Tm", 0.2086, 0.7158, 0.8551], ["O", 0.7018, 0.7224, 0.1647], ["O", 0.0673, 0.3847, 0.4553], ["O", 0.1786, 0.5845, 0.9997], ["O", 0.5676, 0.8414, 0.5944], ["Tm", 0.8621, 0.0811, 0.7007], ["Tm", 0.9639, 0.9276, 0.4809], ["O", 0.3141, 0.062, 0.9895], ["O", 0.4348, 0.3009, 0.144], ["O", 0.675, 0.3763, 0.6859], ["O", 0.4936, 0.8136, 0.1355], ["O", 0.6861, 0.4415, 0.171], ["O", 0.8823, 0.1574, 0.0755], ["O", 0.8522, 0.5609, 0.3434], ["O", 0.3674, 0.6118, 0.8196], ["O", 0.4362, 0.5536, 0.1132], ["O", 0.1568, 0.8926, 0.4791], ["La", 0.4734, 0.1882, 0.3032], ["Tm", 0.9986, 0.5593, 0.9497], ["O", 0.8742, 0.291, 0.338], ["O", 0.5201, 0.0695, 0.8465], ["O", 0.5697, 0.8334, 0.3619], ["O", 0.1926, 0.3911, 0.6853], ["Tm", 0.9071, 0.2953, 0.9463], ["O", 0.5899, 0.6027, 0.6497], ["Tm", 0.3656, 0.1791, 0.5745], ["La", 0.1392, 0.7552, 0.122], ["Tm", 0.3487, 0.4352, 0.7629], ["La", 0.0092, 0.524, 0.6388], ["O", 0.8614, 0.0866, 0.5134], ["O", 0.0563, 0.8345, 0.929], ["O", 0.056, 0.6427, 0.7882], ["O", 0.9882, 0.93, 0.6668], ["La", 0.7367, 0.5425, 0.7801], ["O", 0.3804, 0.3596, 0.933], ["O", 0.9215, 0.4345, 0.0679], ["Tm", 0.3621, 0.957, 0.8344], ["Tm", 0.6182, 0.234, 0.7767], ["O", 0.6801, 0.0923, 0.3071]]}, "run_times": ["r²SCAN and HSE06 on the channel's crystal in our DFT code (4 atoms): 11 s on 16 vCPUs (Intel Xeon).", "melt, quench and vibrations of the glass with PET-MAD, 6 runs (100 atoms): 1,461 to 2,116 s each on 4 vCPUs (AMD EPYC).", "r²SCAN relaxation of the glass in our DFT code, 6 runs (100 atoms): 151 to 669 s each on 16 vCPUs (AMD EPYC, Intel Xeon).", "levels of the glass in our DFT code, once with HSE06 and twice with dielectric-dependent PBE0, 6 runs (100 atoms): 406 to 1,435 s each on 16 vCPUs (Intel Xeon).", "melt and quench of the insulator on the channel with PET-MAD, 10 runs (277 atoms): 900 to 4,886 s each on 16 vCPUs (AMD EPYC).", "r²SCAN relaxation of the stack in our DFT code, 10 runs (367 atoms): 491 to 1,973 s each on 16 vCPUs (AMD EPYC, Intel Xeon)."]}